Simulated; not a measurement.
{"material": "amorphous SiO₂/largely crystalline HfO₂ with an oxide layer of 75% Yb and 25% Be", "family": "dipole layers between amorphous silica and largely crystalline hafnia", "design": {"dopant": "Be", "codopant": "Yb", "share": 75}, "added_cations_1e14_per_cm2": {"Be": 1.81, "Yb": 5.44}, "method": "Learned potentials made this structure. NEP89 quenched the two films, and PET-MAD relaxed them, and then, with every mass set to 25 u, melted the middle of the stack at 5000 K, held it at 3200 K for 4.5 ps, cooled it to 1400 K in 9 ps and then to 100 K, and relaxed it. r²SCAN in VASP at 420 eV (PAW, Γ point, dipole correction) then relaxed it for up to 12 steps, towards 0.12 eV/Å. Atoms tagged 0 stayed where the potentials put them, and those tagged 2 moved as one body. A threshold shift is the vacuum step of a blank, which is the same stack with a layer of HfO₂, less this stack's. The learned potential is poor for open 4f shells, so it melted Lu in place of Yb, and only the DFT relaxation tells the two apart. There Yb is trivalent, with its 4f electrons held in the core, so their levels are left out of the gap. Our DFT code has no PAW file of Eu, Gd or Yb with 4f in the core, so VASP calculated these cells. The undoped ones are our DFT code's.", "check_against_measurements": "This method missed its check: for six elements, differences between mean shifts were 0.32 V off, where 0.25 was allowed and predicting no change gives 0.44. That supports a large change's direction, and not its size. The other quantities are unchecked. No measured shift was compared for Be. No measured shift was compared for Yb.", "limits": "There is no silicon channel, gate metal or fixed charge, and the layer was put at the interface by hand. The potentials have no explicit long-range electrostatics. PET-MAD's energies favour large dipoles more than r²SCAN's do, so it probably exaggerates differences between layers. The slab's free faces can set its gap. The melt's height is fixed by an assumed volume for each oxide, which the added thickness mostly repeats.", "note": "This is one small glass. Its step scatters from glass to glass by 0.6 to 1.2 V, depending on the layer, so only the mean of many is a prediction. A state's shares are of its weight inside VASP's PAW spheres, and another division would give other shares.", "zero_of_the_shifts": "The blank only adds HfO₂ to HfO₂, which should shift nothing, yet its vacuum step lies 0.26 ± 0.05 V from that of the stack with no layer, for an unknown cause. So the zero of these shifts is unsure by about that much, and those from the blank were mostly more negative than the measured ones.", "threshold_shift_of_all_cells_V": {"mean": -0.31, "standard_error": 0.082, "cells": 125, "mean_from_the_stack_with_no_layer": -0.051}, "r2SCAN": {"vacuum_step_hafnia_less_silica_eV": -2.058, "slab_gap_eV": 3.651, "highest_filled_state_shares": {"Si": 0.0, "O": 0.89, "Hf": 0.0, "Yb": 0.11, "Be": 0.0}, "lowest_empty_state_shares": {"Si": 0.0, "O": 0.14, "Hf": 0.84, "Yb": 0.02, "Be": 0.0}, "threshold_shift_V": 1.207, "largest_force_left_eV_per_angstrom": 0.17, "dopants": {"Be": {"effective_coordination_number": 2.98, "oxygen_bond_angstrom": 1.551, "share_of_its_oxygens_on_Si": 0.5, "share_of_its_oxygens_on_Hf": 0.33}, "Yb": {"effective_coordination_number": 4.79, "oxygen_bond_angstrom": 2.163, "share_of_its_oxygens_on_Si": 0.38, "share_of_its_oxygens_on_Hf": 0.62}}, "Si_O_Si_bridges": 42, "oxygens_on_one_Si": 12, "O_O_bonds": 0}, "structure_from_the_learned_potentials": {"cell_angstrom": [10.5, 10.5, 29.0], "elements": "Si O Si O O O O O O Si O O O O Si Si O Si O Si O O O O Si O Si Si O O Si O O Si Si Si O O O Si O Si O O O Si Si Si Si O O O O O O O O O O O Si Si O O Si O O Si O O O O O O O Hf Hf O O Hf O O O Hf O O Hf O Hf O O Hf O Hf O O Hf Hf O O Hf O O Hf O O O O Hf Hf Hf O O O O O Hf O Hf O O O O O O O O Hf Hf O O O Hf Hf Hf O O O O O O Hf Hf O Yb O Yb Be O Be O O Yb O O O O Yb O Yb O Yb O", "tags": "0001010000110101000111100111100111110110010100100001100100011101111000111121211111212121212121111122121121212222111221222221121112212212122212221111111111111111111", "positions_angstrom": [[9.522, 5.212, 6.583], [1.116, 10.161, 7.793], [8.882, 2.516, 6.576], [1.19, 9.914, 11.923], [2.77, 6.05, 5.75], [8.162, 2.965, 12.531], [8.828, 3.955, 5.799], [6.67, 3.954, 9.149], [2.35, 8.626, 5.868], [1.227, 9.735, 6.204], [9.44, 8.581, 12.756], [8.951, 5.353, 12.952], [7.623, 1.512, 6.309], [4.49, 8.305, 10.219], [9.323, 7.994, 6.522], [3.368, 4.423, 9.341], [2.025, 3.406, 5.488], [4.542, 7.228, 9.033], [2.175, 1.933, 7.539], [2.446, 0.303, 11.478], [8.465, 1.173, 10.647], [0.164, 1.319, 9.292], [2.12, 4.131, 10.354], [5.944, 7.46, 8.215], [6.15, 8.318, 6.835], [5.9, 2.782, 14.717], [4.835, 6.685, 13.936], [9.761, 7.922, 9.694], [2.664, 0.462, 9.852], [8.635, 5.38, 7.95], [1.447, 2.0, 6.081], [6.208, 8.907, 12.151], [6.113, 2.121, 11.061], [5.343, 4.125, 15.306], [9.205, 4.065, 11.955], [1.77, 3.397, 11.783], [1.71, 0.561, 5.361], [4.256, 3.107, 9.585], [4.13, 7.386, 12.655], [3.375, 7.465, 6.319], [9.518, 6.581, 5.74], [7.486, 1.689, 11.799], [7.717, 8.217, 6.415], [4.243, 5.758, 9.678], [3.365, 7.484, 7.944], [2.111, 4.739, 6.464], [0.501, 8.438, 12.294], [8.258, 4.146, 8.926], [6.875, 0.624, 7.475], [3.033, 4.495, 7.76], [9.944, 7.774, 8.029], [7.223, 0.689, 13.039], [0.172, 3.43, 12.022], [5.924, 9.937, 6.927], [8.842, 2.826, 8.174], [9.736, 9.514, 9.956], [4.935, 7.755, 5.863], [0.576, 4.932, 6.962], [10.242, 9.147, 5.834], [0.46, 7.565, 10.826], [9.261, 0.431, 9.453], [5.778, 2.663, 9.571], [5.98, 1.523, 8.467], [8.414, 7.224, 10.218], [4.634, 8.677, 11.77], [8.893, 4.369, 10.398], [4.35, 7.381, 15.337], [1.67, 0.915, 8.691], [10.326, 1.927, 6.204], [8.086, 10.448, 8.32], [2.383, 4.226, 13.007], [1.328, 7.814, 13.539], [8.865, 0.937, 16.149], [4.557, 5.058, 14.143], [1.479, 4.753, 23.635], [1.654, 10.047, 17.988], [8.484, 6.198, 22.105], [6.486, 9.637, 14.878], [8.536, 9.155, 19.776], [10.256, 7.865, 19.422], [3.272, 5.827, 18.28], [1.499, 1.247, 20.041], [6.727, 2.362, 21.629], [0.027, 2.517, 19.498], [1.472, 2.309, 23.572], [5.106, 6.784, 19.874], [3.228, 3.605, 23.211], [1.447, 8.96, 19.81], [6.729, 3.612, 23.215], [7.347, 4.124, 18.59], [4.982, 10.003, 23.631], [10.126, 2.482, 16.26], [10.226, 7.605, 21.614], [3.028, 7.522, 19.442], [8.562, 1.481, 19.737], [2.024, 9.743, 16.144], [8.549, 10.487, 18.167], [3.232, 2.394, 19.504], [6.732, 10.332, 21.818], [8.485, 10.01, 23.629], [6.656, 2.499, 19.435], [3.232, 5.076, 21.819], [1.616, 7.578, 17.72], [7.004, 7.791, 19.53], [10.228, 10.331, 21.808], [3.136, 1.17, 17.959], [3.227, 2.355, 21.624], [1.31, 2.601, 15.332], [4.982, 0.946, 22.109], [10.232, 8.859, 23.197], [1.48, 0.943, 22.097], [10.221, 2.359, 21.618], [6.323, 5.035, 16.195], [6.718, 1.42, 17.711], [8.475, 6.574, 20.046], [8.48, 2.317, 23.581], [4.982, 6.194, 22.108], [3.723, 9.063, 18.457], [3.233, 8.857, 23.202], [6.742, 7.61, 21.623], [3.236, 7.603, 21.619], [3.234, 10.328, 21.811], [4.976, 4.755, 23.639], [4.88, 3.559, 19.382], [6.965, 6.697, 17.827], [1.481, 7.562, 23.567], [10.118, 9.305, 17.862], [1.274, 5.49, 17.99], [8.427, 5.233, 17.195], [8.492, 7.566, 23.58], [6.731, 5.083, 21.826], [8.507, 6.467, 15.508], [8.48, 0.95, 22.103], [1.481, 6.189, 22.101], [2.49, 4.099, 14.949], [4.975, 2.312, 23.585], [1.704, 3.694, 19.155], [4.987, 7.563, 23.578], [8.481, 4.76, 23.636], [10.231, 5.076, 21.815], [5.052, 1.055, 19.921], [6.737, 8.86, 23.207], [10.227, 3.606, 23.207], [1.483, 10.003, 23.622], [4.992, 0.086, 17.991], [4.036, 3.829, 16.263], [5.27, 5.254, 18.177], [8.826, 5.296, 14.538], [0.137, 1.281, 17.928], [6.605, 9.808, 13.331], [6.84, 9.277, 17.854], [3.796, 10.049, 12.045], [2.132, 7.807, 15.477], [1.284, 6.336, 19.977], [6.436, 6.84, 13.832], [9.899, 6.361, 17.976], [1.554, 5.509, 15.924], [7.052, 1.162, 15.17], [2.297, 1.855, 11.947], [6.742, 7.685, 15.841], [10.042, 3.812, 17.852], [7.973, 7.313, 12.219], [8.981, 3.998, 15.492]]}, "structure_after_r2SCAN": {"cell_angstrom": [10.5, 10.5, 29.0], "elements": "Si O Si O O O O O O Si O O O O Si Si O Si O Si O O O O Si O Si Si O O Si O O Si Si Si O O O Si O Si O O O Si Si Si Si O O O O O O O O O O O Si Si O O Si O O Si O O O O O O O Hf Hf O O Hf O O O Hf O O Hf O Hf O O Hf O Hf O O Hf Hf O O Hf O O Hf O O O O Hf Hf Hf O O O O O Hf O Hf O O O O O O O O Hf Hf O O O Hf Hf Hf O O O O O O Hf Hf O Yb O Yb Be O Be O O Yb O O O O Yb O Yb O Yb O", "tags": "0001010000110101000111100111100111110110010100100001100100011101111000111121211111212121212121111122121121212222111221222221121112212212122212221111111111111111111", "positions_angstrom": [[9.522, 5.212, 6.583], [1.116, 10.161, 7.793], [8.882, 2.516, 6.576], [1.223, 9.98, 11.858], [2.77, 6.05, 5.75], [8.228, 3.03, 12.51], [8.828, 3.955, 5.799], [6.67, 3.954, 9.149], [2.35, 8.626, 5.868], [1.227, 9.735, 6.204], [9.528, 8.662, 12.731], [9.032, 5.47, 12.832], [7.623, 1.512, 6.309], [4.497, 8.326, 10.206], [9.323, 7.994, 6.522], [3.367, 4.433, 9.328], [2.025, 3.406, 5.488], [4.542, 7.228, 9.033], [2.175, 1.933, 7.539], [2.489, 0.364, 11.453], [8.482, 1.288, 10.557], [0.18, 1.322, 9.289], [2.086, 4.147, 10.289], [5.944, 7.46, 8.215], [6.15, 8.318, 6.835], [6.086, 2.86, 14.594], [5.047, 6.769, 13.875], [9.783, 7.949, 9.667], [2.702, 0.493, 9.83], [8.635, 5.38, 7.95], [1.447, 2.0, 6.081], [6.243, 9.016, 12.118], [6.121, 2.178, 11.061], [5.603, 4.223, 15.207], [9.278, 4.13, 11.92], [1.833, 3.457, 11.75], [1.71, 0.561, 5.361], [4.248, 3.118, 9.588], [4.234, 7.454, 12.657], [3.375, 7.465, 6.319], [9.518, 6.581, 5.74], [7.534, 1.785, 11.727], [7.717, 8.217, 6.415], [4.254, 5.763, 9.682], [3.365, 7.484, 7.944], [2.111, 4.739, 6.464], [0.57, 8.497, 12.224], [8.258, 4.146, 8.926], [6.875, 0.624, 7.475], [3.033, 4.495, 7.76], [9.944, 7.774, 8.029], [7.338, 0.734, 12.921], [0.247, 3.515, 12.081], [5.924, 9.937, 6.927], [8.842, 2.826, 8.174], [9.695, 9.534, 9.971], [4.935, 7.755, 5.863], [0.576, 4.932, 6.962], [10.242, 9.147, 5.834], [0.501, 7.614, 10.773], [9.267, 0.452, 9.424], [5.766, 2.673, 9.558], [5.98, 1.523, 8.467], [8.446, 7.216, 10.165], [4.679, 8.748, 11.737], [8.951, 4.359, 10.365], [4.63, 7.476, 15.283], [1.67, 0.915, 8.691], [10.326, 1.927, 6.204], [8.086, 10.448, 8.32], [2.578, 4.328, 12.87], [1.457, 7.863, 13.41], [9.245, 1.107, 15.896], [4.793, 5.14, 14.03], [1.875, 5.074, 23.335], [2.027, 10.292, 17.668], [8.88, 6.519, 21.805], [6.58, 9.859, 14.836], [8.945, 9.413, 19.502], [10.658, 8.128, 19.121], [3.627, 6.09, 18.054], [1.897, 1.535, 19.768], [7.123, 2.683, 21.329], [0.405, 2.768, 19.223], [1.868, 2.63, 23.272], [5.486, 7.076, 19.612], [3.624, 3.926, 22.911], [1.845, 9.238, 19.498], [7.125, 3.933, 22.915], [7.716, 4.368, 18.405], [5.378, 10.325, 23.331], [10.433, 2.688, 16.042], [10.622, 7.926, 21.314], [3.408, 7.804, 19.153], [8.936, 1.728, 19.477], [2.387, 9.953, 15.841], [8.944, 10.72, 17.922], [3.61, 2.622, 19.198], [7.128, 10.653, 21.518], [8.881, 10.331, 23.329], [7.024, 2.724, 19.157], [3.628, 5.397, 21.519], [1.954, 7.81, 17.474], [7.394, 8.06, 19.26], [10.624, 10.652, 21.508], [3.494, 1.389, 17.665], [3.623, 2.676, 21.324], [1.619, 2.75, 15.16], [5.378, 1.268, 21.809], [10.628, 9.18, 22.897], [1.876, 1.264, 21.797], [10.617, 2.68, 21.318], [6.629, 5.14, 16.024], [7.112, 1.647, 17.43], [8.866, 6.851, 19.762], [8.876, 2.638, 23.281], [5.378, 6.516, 21.808], [4.095, 9.293, 18.097], [3.629, 9.178, 22.902], [7.138, 7.931, 21.323], [3.631, 7.924, 21.319], [3.63, 10.649, 21.511], [5.372, 5.077, 23.339], [5.252, 3.779, 19.12], [7.311, 6.907, 17.605], [1.877, 7.883, 23.267], [10.501, 9.545, 17.578], [1.647, 5.717, 17.769], [8.785, 5.457, 17.02], [8.888, 7.887, 23.28], [7.127, 5.404, 21.526], [8.758, 6.666, 15.335], [8.876, 1.272, 21.803], [1.877, 6.511, 21.801], [2.796, 4.232, 14.792], [5.371, 2.634, 23.285], [2.088, 3.925, 18.854], [5.383, 7.884, 23.278], [8.877, 5.081, 23.336], [10.627, 5.398, 21.515], [5.421, 1.296, 19.612], [7.133, 9.181, 22.907], [10.623, 3.927, 22.907], [1.879, 10.325, 23.322], [5.358, 0.317, 17.642], [4.303, 3.982, 16.18], [5.61, 5.492, 17.972], [9.041, 5.477, 14.394], [0.484, 1.505, 17.688], [6.62, 9.946, 13.277], [7.218, 9.499, 17.638], [3.831, 10.104, 12.03], [2.4, 7.978, 15.271], [1.674, 6.621, 19.711], [6.633, 6.952, 13.742], [10.284, 6.582, 17.728], [1.898, 5.672, 15.729], [7.4, 1.35, 14.978], [2.333, 1.911, 11.924], [7.009, 7.892, 15.69], [10.373, 4.028, 17.636], [8.061, 7.422, 12.148], [9.263, 4.191, 15.318]]}, "run_times": ["melt and quench of 2 cells with the learned potential PET-MAD, 64 runs (163 atoms): 3,358 to 9,322 s each on 4 vCPUs (AMD EPYC).", "r²SCAN relaxation in VASP, 128 runs (163 atoms): 1,114 to 22,033 s each on 16 vCPUs (AMD EPYC, Intel Xeon).", "HSE06 single point in VASP, 4 runs (163 atoms): 1,211 to 2,397 s each on 16 vCPUs (AMD EPYC, Intel Xeon)."]}